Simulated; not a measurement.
{"formula": "Ba3Gd4O9", "space_group": "R3", "property": "dielectric response", "method": {"name": "r²SCAN finite displacements for the vibrations and the Born charges, by forces and Berry phases, and HSE06 perturbation theory for the electronic permittivity, at 0 K, in its magnetic order", "program": "dft", "known_error": "In our tests of this method on magnetic insulators in which HSE06 gave a value, most of them with a U, the electronic permittivity was typically 5% from the measured one (12 crystals, whose mean errors reached 10%), and the static one typically 7% (15, many measured at room temperature, whose mean errors reached 21%)."}, "notes": ["Perturbation theory here doesn't take r²SCAN with spin, so the electronic permittivity is HSE06's, on the same structure.", "The indices and the reflectance, at normal incidence, hold well below the gap and above the vibrations, and the polarisability is by Clausius and Mossotti's relation. A single permittivity is a mean over directions, and the single index and the reflectance follow from the mean electronic permittivity. The principal indices are listed lowest first, and the birefringence is their spread.", "Tensors have x along a and y in the plane of a and b, and a Born tensor is that of the atom at its site's listed position, with a row for each direction of the field. An element's sites are numbered in the structure's order.", "The listed frequencies are harmonic, at Γ and transverse, with each degenerate set given once. Stability away from Γ wasn't calculated.", "The remaining notes are on the crystal's structure and ground state.", "The gap in r²SCAN is typically 20 to 30% too narrow, by our tests.", "r²SCAN can choose the wrong magnetic order, or give one to a crystal that really has none."], "caution": "Some of these results are doubtful; see the notes after them.", "values": {"static_permittivity": null, "electronic_permittivity": 3.76, "ionic_permittivity": null, "refractive_index": 1.94, "principal_refractive_indices": [1.934, 1.934, 1.95], "birefringence": 0.016, "reflectance_below_the_gap": 0.102, "electronic_polarisability_Å3_per_formula_unit": 32.4, "static_permittivity_tensor": null, "electronic_permittivity_tensor": [[3.74, 0, 0], [0, 3.74, 0], [0, 0, 3.8]], "born_charges_e": [{"site": "Ba1", "mean": 2.68, "tensor": [[2.82, -0.02, 0], [0.02, 2.82, 0], [0, 0, 2.39]]}, {"site": "Ba2", "mean": 2.68, "tensor": [[2.85, 0.02, 0], [-0.02, 2.85, 0], [0, 0, 2.33]]}, {"site": "Ba3", "mean": 2.73, "tensor": [[2.97, 0, 0], [0, 2.97, 0], [0, 0, 2.26]]}, {"site": "Gd1", "mean": 4.05, "tensor": [[3.78, 0.11, 0], [-0.11, 3.78, 0], [0, 0, 4.6]]}, {"site": "Gd2", "mean": 3.53, "tensor": [[3.33, 0.03, 0], [-0.03, 3.33, 0], [0, 0, 3.95]]}, {"site": "Gd3", "mean": 3.51, "tensor": [[3.39, -0.03, 0], [0.03, 3.39, 0], [0, 0, 3.75]]}, {"site": "Gd4", "mean": 4.04, "tensor": [[3.86, -0.12, 0], [0.12, 3.86, 0], [0, 0, 4.41]]}, {"site": "O1", "mean": -2.53, "tensor": [[-2.77, -0.54, 0.65], [-0.54, -2.22, 0.13], [0.62, 0.03, -2.61]]}, {"site": "O2", "mean": -2.68, "tensor": [[-2.93, 0.42, -0.52], [0.42, -2.44, 0.25], [-0.65, 0.32, -2.65]]}, {"site": "O3", "mean": -2.53, "tensor": [[-1.87, -0.03, 0.16], [-0.03, -3.1, -0.61], [0.24, -0.56, -2.63]]}], "infrared_active_frequencies_cm-1": [21, 73, 77, 96, 106, 109, 125, 130, 137, 154, 155, 180, 184, 186, 190, 208, 215, 221, 253, 267, 304, 313, 354, 373, 401, 447, 459, 513, 586, 644], "permittivity_that_each_adds": null, "other_optical_frequencies_cm-1": [], "highest_polar_longitudinal_frequency_cm-1": 644}, "structure": {"cell": {"a": 6.165, "c": 25.827}, "sites": [["Ba", "3a", 0, 0, 0], ["Ba", "3a", 0, 0, 0.1676], ["Ba", "3a", 0, 0, 0.5784], ["Gd", "3a", 0, 0, 0.3024], ["Gd", "3a", 0, 0, 0.4282], ["Gd", "3a", 0, 0, 0.7397], ["Gd", "3a", 0, 0, 0.8661], ["O", "9b", 0.0151, 0.4304, 0.0289], ["O", "9b", 0.0939, 0.759, 0.9174], ["O", "9b", 0.1023, 0.3449, 0.4747]], "relaxed_in": "r²SCAN", "starting_structure": "a calculated one from the Open Quantum Materials Database"}, "ground_state": {"method": "r²SCAN", "program": "dft", "energy_above_hull_meV_per_atom": 33, "magnetic_order": "ferrimagnetic", "kind_of_order_is_decided_in_this_method": false}, "notes_on_the_results": {"notes": ["The static permittivity is too unsure to count as a result. It rests on a polar vibration so soft, at 21 cm⁻¹, that a small error in the forces would change it by more than a fifth. As calculated, the static permittivity would be 20.1 in the plane of a and b and 89.8 along c, with a mean of 43.4. The polar vibrations' mean frequency, weighted by what each adds and taken over inverse squares, is only roughly 27 cm⁻¹.", "The lowest optical vibration's kinetic energy is 84% Ba, and the highest one's 99% O.", "For comparison, the crystal was relaxed again and calculated wholly in PBEsol. Its volume there is 2.5% smaller. That gives a mean electronic permittivity of 4.52 and a static one of 30.5, with the lowest vibration at 33 cm⁻¹. That relaxation, and any run in PBEsol with phonons or Berry phases, count in this record's times, but not in its values.", "The remaining notes are on the crystal's structure and ground state.", "The magnetic order is undecided, since the lowest states are too close to rank with confidence. Its opposed Gd moments are equal, as in an antiferromagnet, and it counts as ferrimagnetic only because no symmetry relates their sites."]}, "run_times": {"this_property": ["r²SCAN finite-difference Γ-point phonons with their ground state (16 atoms, 32 k-points, spin-polarised): 19 min on 16 vCPUs (AMD EPYC).", "r²SCAN single point with Berry-phase polarisation (16 atoms, 4×4×4 k-mesh, spin-polarised): 1.8 min on 4 vCPUs (AMD EPYC).", "r²SCAN single point with Berry-phase polarisation, 32 runs (16 atoms, 4×4×4 k-mesh, spin-polarised): 55 s to 2.0 min each on 16 vCPUs, summing to 38 min.", "HSE06 single point (16 atoms, 16 k-points, spin-polarised): 63 s on 16 vCPUs (AMD EPYC).", "HSE06 DFPT permittivity and Born charges with their ground state (16 atoms, 16 k-points, spin-polarised): 7.8 min on 32 vCPUs (AMD EPYC).", "PBEsol single point (16 atoms, 32 k-points, spin-polarised): 15 s on 4 vCPUs (AMD EPYC).", "PBEsol single point (16 atoms, 196 k-points, spin-polarised): 18 s on 16 vCPUs (AMD EPYC).", "PBEsol relaxation (16 atoms, 32 k-points, spin-polarised, 7 steps): 15 s on 16 vCPUs (AMD EPYC).", "PBEsol single point with band energies, 3 runs (16 atoms, 196 k-points, spin-polarised): from 23 s (bands at 15 k-points) to 25 s (bands at 25 k-points) on 16 vCPUs (AMD EPYC), summing to 72 s.", "PBEsol DFPT Γ-point phonons, permittivity and Born charges with their ground state (16 atoms, 81 k-points, 200-point k-mesh for the field's response in a reduced basis, spin-polarised): 13 min on 16 vCPUs (AMD EPYC).", "Together these used 24 vCPU-hours."]}}